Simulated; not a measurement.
{"series": "Binding of NO₃⁻, to give Cr(III) with n × nitrate, at a net charge of +3 − n", "what_changes": "the number of ligands, n", "about": "These values are gathered from the members' own records, and the series may have further members that aren't given here. A pair of members is compared in the methods that have both. The methods disagree on it if two put it in opposite orders, each by more than any stated margin, and it's otherwise too close to tell if one is within that margin. Signs are counted likewise. A percentage is null where the mean size is within the margin. Agreement between methods doesn't show that they're right.", "quantities": [{"quantity": "log₁₀ K of binding, with 12 outer waters", "methods_and_checks": ["Single points in def2-TZVPD and SMD water, with any CCSD(T) in a local approximation (DLPNO) and near its basis limit, on B3LYP-D4's structures and vibrations of the lowest forms that a learned potential proposed, at 25 °C. Any CCSD(T) has ωB97M-V's outer waters. All methods share their arrangements, which scatter by about 6 kJ/mol a solute, so small differences between members may be chance. Against 553 binding constants that were measured, or follow from measured constants, ωB97M-V's values with 12 outer waters were 2.5 powers of ten off on average (50% of their mean size), with a mean error of +1.8. The other methods' average misses were: PBE0-D3(BJ) 3.3, r²SCAN-D4 2.9, CCSD(T) 2.5 (on 131). Between like-charged cases that differ only in the ion or the ligand, the 2741 changes were off by 67% of their measured mean size, and 92% of the 1754 of a power of ten or more had the right sign. Within one oxidation state, the 2708 changes were off by 67% of their measured mean size, and 92% of the 1736 of a power of ten or more had the right sign. The check of ωB97M-V, whose marks were 2 powers of ten, 50% and 85%, was missed."], "members": [{"member": "n = 1", "note": "[Cr(H₂O)₆]³⁺ + NO₃⁻ ⇌ [Cr(NO₃)(H₂O)₅]²⁺ + H₂O.", "ωB97M-V": -3.1, "PBE0-D3(BJ)": -2.2, "r²SCAN-D4": -2.0}, {"member": "n = 2", "note": "[Cr(NO₃)(H₂O)₅]²⁺ + NO₃⁻ ⇌ [Cr(NO₃)₂(H₂O)₄]⁺ + H₂O.", "ωB97M-V": 1.6, "PBE0-D3(BJ)": 2.8, "r²SCAN-D4": 3.2}], "agreement": {"margin": 0.5, "all methods": {"on_each_member's_sign": {"agree": 2, "disagree": 0}, "on_each_pair's_order": {"agree": 1, "disagree": 0}}, "PBE0-D3(BJ) against ωB97M-V": {"on_each_member's_sign": {"agree": 2, "disagree": 0}, "on_each_pair's_order": {"agree": 1, "disagree": 0}, "mean_difference": 1.05, "mean_absolute_difference_as_percent_of_the_mean_size": 44.7, "mean_absolute_difference_in_changes_between_members_as_percent_of_their_mean_size": 6.4}, "r²SCAN-D4 against ωB97M-V": {"on_each_member's_sign": {"agree": 2, "disagree": 0}, "on_each_pair's_order": {"agree": 1, "disagree": 0}, "mean_difference": 1.35, "mean_absolute_difference_as_percent_of_the_mean_size": 57.4, "mean_absolute_difference_in_changes_between_members_as_percent_of_their_mean_size": 10.6}}}, {"quantity": "log₁₀ K of binding, with no outer waters", "methods_and_checks": ["Single points in def2-TZVPD and SMD water, with any CCSD(T) in a local approximation (DLPNO) and near its basis limit, on B3LYP-D4's structures and vibrations of the lowest forms that a learned potential proposed, at 25 °C. Each species' form was chosen by ωB97M-V, allowing for outer waters, and so needn't be its lowest without them, or in another method. Against 553 binding constants that were measured, or follow from measured constants, ωB97M-V's values with no outer waters were 9.3 powers of ten off on average (185% of their mean size), with a mean error of +9.3. The other methods' average misses were: PBE0-D3(BJ) 10.0, r²SCAN-D4 10.1, LC-ωPBE-D3(BJ) 10.4, CCSD(T) 9.1 (on 188). Between like-charged cases that differ only in the ion or the ligand, the 2741 changes were off by 121% of their measured mean size, and 93% of the 1754 of a power of ten or more had the right sign. Within one oxidation state, the 2708 changes were off by 120% of their measured mean size, and 93% of the 1736 of a power of ten or more had the right sign. The check of ωB97M-V, whose marks were 2 powers of ten, 50% and 85%, was missed."], "members": [{"member": "n = 1", "note": "[Cr(H₂O)₆]³⁺ + NO₃⁻ ⇌ [Cr(NO₃)(H₂O)₅]²⁺ + H₂O.", "ωB97M-V": 3.7, "PBE0-D3(BJ)": 3.9, "r²SCAN-D4": 5.2, "LC-ωPBE-D3(BJ)": 3.3}, {"member": "n = 2", "note": "[Cr(NO₃)(H₂O)₅]²⁺ + NO₃⁻ ⇌ [Cr(NO₃)₂(H₂O)₄]⁺ + H₂O.", "ωB97M-V": 3.3, "PBE0-D3(BJ)": 3.6, "r²SCAN-D4": 4.9, "LC-ωPBE-D3(BJ)": 2.8}], "agreement": {"margin": 0.5, "all methods": {"on_each_member's_sign": {"agree": 2, "disagree": 0}, "on_each_pair's_order": {"agree": 0, "disagree": 0, "too_close_to_tell": 1}}, "PBE0-D3(BJ) against ωB97M-V": {"on_each_member's_sign": {"agree": 2, "disagree": 0}, "on_each_pair's_order": {"agree": 0, "disagree": 0, "too_close_to_tell": 1}, "mean_difference": 0.25, "mean_absolute_difference_as_percent_of_the_mean_size": 7.1, "mean_absolute_difference_in_changes_between_members_as_percent_of_their_mean_size": null}, "r²SCAN-D4 against ωB97M-V": {"on_each_member's_sign": {"agree": 2, "disagree": 0}, "on_each_pair's_order": {"agree": 0, "disagree": 0, "too_close_to_tell": 1}, "mean_difference": 1.55, "mean_absolute_difference_as_percent_of_the_mean_size": 44.3, "mean_absolute_difference_in_changes_between_members_as_percent_of_their_mean_size": null}, "LC-ωPBE-D3(BJ) against ωB97M-V": {"on_each_member's_sign": {"agree": 2, "disagree": 0}, "on_each_pair's_order": {"agree": 0, "disagree": 0, "too_close_to_tell": 1}, "mean_difference": -0.45, "mean_absolute_difference_as_percent_of_the_mean_size": 12.9, "mean_absolute_difference_in_changes_between_members_as_percent_of_their_mean_size": null}}}, {"quantity": "the product's shortest bond from the centre to that ligand, in Å", "methods_and_checks": ["B3LYP-D4 in C-PCM water, with no outer waters. Each species' form was chosen by ωB97M-V, allowing for outer waters, and so needn't be its lowest without them, or in another method."], "members": [{"member": "n = 1", "note": "In [Cr(NO₃)(H₂O)₅]²⁺.", "B3LYP-D4": 1.971}, {"member": "n = 2", "note": "In [Cr(NO₃)₂(H₂O)₄]⁺.", "B3LYP-D4": 1.975}]}]}